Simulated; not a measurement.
{"formula": "YGaBr", "space_group": "P-3m1", "property": "electric field gradients and quadrupole couplings", "method": {"name": "r²SCAN+rVV10", "program": "dft", "known_error": "In our tests on 74 crystals, 83 quadrupole couplings of various elements lay typically 10% from the measured ones, and within 25% four times in five, though small ones can be far off."}, "notes": ["The gradients are for atoms at rest. Vzz is the tensor's principal value of largest size. A coupling is the size of eQVzz/h, for the isotope's tabulated quadrupole moment Q (Stone, IAEA, INDC(NDS)-0833, 2021)."], "caution": "Some of these results are doubtful; see the notes after them.", "values": {"sites": {"Y": {"Vzz_1e21_V_per_m2": 1.98, "asymmetry": 0.0}, "Ga": {"Vzz_1e21_V_per_m2": -1.43, "asymmetry": 0.0, "isotope": "69Ga", "quadrupole_coupling_size_MHz": 5.91, "highest_NQR_line_MHz": 2.96}, "Br": {"Vzz_1e21_V_per_m2": -2.39, "asymmetry": 0.0, "Vzz_axis": "along c", "isotope": "79Br", "quadrupole_coupling_size_MHz": 17.9, "highest_NQR_line_MHz": 8.94}}}, "structure": {"cell": {"a": 4.083, "c": 10.683}, "sites": [["Y", "2c", 0, 0, 0.1913], ["Ga", "2d", "1/3", "2/3", 0.0315], ["Br", "2d", "1/3", "2/3", 0.644]], "relaxed_in": "r²SCAN+rVV10", "starting_structure": "a calculated one, made by putting other elements into a structure from the Materials Project or the Crystallography Open Database and relaxing it with the learned potential PET-OMat"}, "ground_state": {"method": "r²SCAN+rVV10", "program": "dft", "energy_above_hull_meV_per_atom": 0, "magnetic_order": "none"}, "notes_on_the_results": {"notes": ["By Löwdin's projections, Br's p orbital along the axis of Vzz holds 1.80 electrons, and the two across it 1.78 each on average. These counts move charge from anions to cations, so they compare only between sites with like neighbours, and to about 0.03 electron. In our tests an imbalance of under 0.2 electron followed the gradient poorly.", "At Y and Ga, a coarser mesh of k-points may change the gradient by up to a quarter, or by 0.04 × 10²¹ V/m² where it is small."]}, "run_times": {"this_property": ["r²SCAN+rVV10 single point with electric field gradients, 2 runs (6 atoms): 6 s (3,087 k-points) and 8 s (1,458 k-points) on 16 vCPUs.", "r²SCAN+rVV10 single point (6 atoms, 576 k-points): 9 s on 4 vCPUs (AMD EPYC).", "Together these used 4.3 vCPU-minutes."]}}